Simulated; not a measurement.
{"formula": "Fe2HBr8", "space_group": "C2/m", "property": "Mössbauer parameters", "of": {"nucleus": "57Fe"}, "method": {"name": "r²SCAN+rVV10", "program": "dft", "known_error": ""}, "notes": ["The parameters are for atoms at rest. Velocities are for the γ ray of 14.41 keV. They are calculated without the U, on the structure and in the magnetic order that r²SCAN+U+rVV10 gave. The splitting has the sign of eQVzz, for the excited level's tabulated quadrupole moment Q of +160 mb (Stone, IAEA, INDC(NDS)-0833, 2021).", "The isomer shift is against α-iron, at room temperature, from the density at the nucleus by a straight line that is fitted to the measured shifts of 37 sites. It puts iron(III) oxides about 0.1 mm/s too high, and high-spin iron(II) salts as much too low. A negative field opposes the moment. The field isn't given as a value for a crystal with a gap, or with O, S, F, Cl or Br, since in high-spin iron(III) salts the functional gives only about 55% of the measured one, and in high-spin iron(II) salts the orbital and dipolar parts, which are left out, can cancel most of it.", "The gradients are those of the magnetic state, whose order, uneven filling of the orbitals or slight distortion can give a site a gradient or an asymmetry that the structure's symmetry forbids.", "The remaining notes are on the crystal's structure and ground state.", "In our tests on five chlorides and bromides, the gap in r²SCAN with a U was up to 1.5 eV too narrow.", "r²SCAN+U+rVV10 can choose the wrong magnetic order, or give one to a crystal that really has none."], "caution": "The crystal's structure or ground state is in some doubt; see the notes after the results.", "structure": {"cell": {"a": 12.403, "b": 7.879, "c": 6.793, "beta": 99.07}, "sites": [["Fe", "4i", 0.19, 0, 0.7973], ["H", "2a", 0, 0, 0], ["Br", "4i", 0.1307, 0, 0.1242], ["Br", "4i", 0.3766, 0, 0.8389], ["Br", "8j", 0.1202, 0.2474, 0.6429]], "relaxed_in": "r²SCAN+U+rVV10 (U = 2.5 eV on Fe)", "starting_structure": "a calculated one from the Alexandria database"}, "values": {"sites": {"Fe": {"isomer_shift_mm_per_s": 0.26, "quadrupole_splitting_mm_per_s": 0.49, "Vzz_1e21_V_per_m2": 2.97, "asymmetry": 0.11, "Vzz_axis": "towards a neighbouring Br", "contact_hyperfine_field_T": null, "spin_moment_in_atomic_sphere_μB": 3.61}}}, "ground_state": {"method": "r²SCAN+U+rVV10", "program": "dft", "energy_above_hull_meV_per_atom": 122, "magnetic_order": "antiferromagnetic"}, "notes_on_the_results": {"notes": ["At Fe the calculation gives a contact hyperfine field of −12.4 T.", "By Löwdin's projections, Fe's d orbitals hold 6.18 electrons, and dxy + dx²−y² − (dxz + dyz)/2 − dz² is +0.05, with z along the axis of Vzz. These counts move charge from anions to cations, so they compare only between sites with like neighbours, and to about 0.03 electron. A positive imbalance makes Vzz more positive, but uneven p orbitals, which aren't counted, often outweigh it.", "The remaining notes are on the crystal's structure and ground state.", "The electrons with a U may settle in several states, and this is the lowest that a search found in this cell."]}, "run_times": {"this_property": ["r²SCAN+rVV10 single point, 3 runs (22 atoms, spin-polarised): from 19 s (18 k-points) to 45 s (75 k-points) on 16 vCPUs (AMD EPYC), summing to 1.8 min.", "r²SCAN+rVV10 single point with electric field gradients (22 atoms, 75 k-points, spin-polarised): 52 s on 16 vCPUs (Intel Xeon).", "Together these used 42 vCPU-minutes."]}}